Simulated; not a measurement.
{"formula": "Ca2Pt4Ge3Si", "space_group": "P-4m2", "property": "plasma frequency and Fermi velocity", "method": {"name": "r²SCAN", "program": "The DFT code and BoltzTraP2 26.3.1", "known_error": "In our tests on 28 metals, its plasma frequencies missed the measured ones by 13% in the median and were mostly too high, most of all in the magnets Fe and FeSn, at 1.7 and 2.6 times the measured."}, "notes": ["BoltzTraP2 interpolated the bands from 276 irreducible k-points. The sums over the Fermi surface are at 300 K, without spin–orbit coupling. The plasma frequency is Drude's, unscreened. All electrons are taken to have one mean free path λ, which isn't calculated. Correlations that make electrons heavier are left out."], "structure": {"cell": {"a": 4.262, "c": 10.146}, "sites": [["Ca", "2g", 0, 0.5, 0.2542], ["Pt", "1a", 0, 0, 0], ["Pt", "1b", 0.5, 0.5, 0], ["Pt", "2g", 0, 0.5, 0.6224], ["Ge", "1c", 0.5, 0.5, 0.5], ["Ge", "2g", 0, 0.5, 0.8666], ["Si", "1d", 0, 0, 0.5]], "relaxed_in": "r²SCAN", "starting_structure": "a calculated one from the Alexandria database"}, "values": {"plasma_frequency_eV": 4.88, "rms_fermi_velocity_1e5_m_per_s": 6.49, "resistivity_times_mean_free_path_1e-16_ohm_m2": 13.7, "lowest_plasma_frequency_eV": 1.95, "highest_plasma_frequency_eV": 5.81, "resistivity_times_mean_free_path_along_best_axis_1e-16_ohm_m2": 9.59, "resistivity_times_mean_free_path_along_worst_axis_1e-16_ohm_m2": 90.7}, "ground_state": {"method": "r²SCAN", "program": "dft", "energy_above_hull_meV_per_atom": 21, "magnetic_order": "none"}, "notes_on_the_results": {"notes": ["The plasma frequency is 5.81 eV in the ab plane and 1.95 along c, with a root mean square of 4.88. On their own k-mesh, these sums have 0.40 states per eV and atom at the Fermi level.", "The resistivity times λ is 9.59 × 10⁻¹⁶ Ω m² in the ab plane and 90.7 along c, with a harmonic mean of 13.7."]}, "run_times": {"this_property": ["r²SCAN single point with band energies (10 atoms, 256 k-points, bands at 50 k-points): 27 s on 4 vCPUs (AMD EPYC).", "r²SCAN single point with band energies, 4 runs (10 atoms, 256 k-points): from 17 s (bands at 276 k-points) to 35 s (bands at 320 k-points) on 16 vCPUs (AMD EPYC), summing to 1.7 min.", "BoltzTraP2, band interpolation and Boltzmann transport, 3 runs (10 atoms, 7 bands): from 4 s (50 irreducible k-points) to 7 s (276 irreducible k-points) on 4 vCPUs (AMD EPYC), summing to 16 s.", "Together these used 30 vCPU-minutes."]}}